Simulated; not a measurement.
{"formula": "Na3UPu2S6", "space_group": "C2/m", "property": "magnetic ground state among collinear orders", "method": {"name": "r²SCAN", "program": "dft", "known_error": "On compounds of Ce, Yb and the actinides in our tests, it told rightly whether a magnet has a net moment or is an antiferromagnet in 29 of 41, and gave moments to 30 of 43 that have no magnetic order."}, "notes": ["The moments are spins alone, and a site's is that within a sphere whose radius is about 0.4 of its atom's shortest bond.", "A label such as S1 counts that element's sites, in the structure's order.", "A partly filled 5f shell has several states in r²SCAN, and a calculation can end in one that is up to 0.1 eV per atom above the lowest, with another gap and another ranking of the magnetic orders.", "The moments on uranium and plutonium are the spins alone, without the orbital moment, which opposes the spin and is usually as large or larger. The real moments on uranium and plutonium, and their order, may be quite different, or they may vanish. With five 5f electrons plutonium's real moment is about 1 μB at most, and with six it is zero, so a larger spin here doesn't mean a larger real moment.", "r²SCAN puts the filled 5f levels of uranium and plutonium too high and the empty ones too low, so the real gap may be much wider than r²SCAN's."], "caution": "Some of these results are doubtful; see the notes after them.", "values": {"magnetic_order": "ferromagnetic", "net_moment_μB_per_formula_unit": 13.0, "magnetisation_T": 0.53, "site_moments_μB": {"U": 2.45, "Pu": 4.82, "S1": -0.06, "S2": -0.05}}, "structure": {"cell": {"a": 7.055, "b": 12.336, "c": 7.011, "beta": 109.71}, "sites": [["Na", "2a", 0, 0, 0], ["Na", "4g", 0, 0.3317, 0], ["U", "2d", 0, 0.5, 0.5], ["Pu", "4h", 0, 0.1661, 0.5], ["S", "4i", 0.2469, 0, 0.7321], ["S", "8j", 0.2426, 0.3344, 0.7316]], "relaxed_in": "r²SCAN", "starting_structure": "a calculated one from the Alexandria database"}, "ground_state": {"method": "r²SCAN", "program": "dft", "energy_above_hull_meV_per_atom": 0}, "notes_on_the_results": {"notes": ["By their coarse meshes of k-points, the list's energies can be several meV off.", "This is the lowest state found from 15 collinear starts. The list's distances and energies, per U or Pu atom, are from rougher runs with fewer k-points, on the structure relaxed from parallel spins. With the two compared states relaxed and with the full k-points, the best other state lies 19.3 meV per U or Pu atom higher. The list leaves out further states, from +0.2 up.", "Its bands and formation energy have no values with spin–orbit coupling, since the further runs for that didn't find the crystal's gap again, even without the coupling.", "The sizes of their spin moments in μB with the coupling, and in brackets without it, are: U 2.29 (2.45), Pu 4.64 (4.82), net 12.57 (13.00) per formula unit."]}}